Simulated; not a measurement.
{"formula": "PdH", "space_group": "Fm-3m", "property": "relaxed structure and ground state", "method": {"name": "r²SCAN+D4", "program": "dft", "in_general": "The crystal is relaxed with density functional theory in a plane-wave PAW code, using r²SCAN+D4, with spin. That is r²SCAN, a meta-GGA functional, with the D4 correction for dispersion forces. DFT starts from a learned potential's guess (PET-MAD or PET-OMat) where that lies near the starting structure, and from the starting structure too where the guess goes far. A few collinear magnetic orders are tried wherever a moment survives, and the relaxation keeps the starting symmetry unless such an order lowers it. All this is at 0 K, for perfectly ordered crystals, without zero-point energy, spin–orbit coupling or a Hubbard U. D4 adds an attraction between pairs of atoms, whose strength goes by their elements, their numbers of neighbours and their estimated charges, and a term for triples. For many elements the pairs' strength can change abruptly with the number of neighbours, which put steps of up to 40 meV per atom in the energies of their measured crystals as we scaled the cells. Such steps turned up with Be, Na, Mg, K, Ca, Cr, Mn, Fe, Co, Ni, Rb, Sr, Tc, Ru, Pd, In, Sn, Cs, Ba, Eu, Re, Os, Tl and Pb, though seldom with some of them. Smaller ones, of up to about 7 meV per atom, also turned up with some of the other elements, most often Mo and W."}, "notes": ["The dispersion term of r²SCAN+D4 can change abruptly with an atom's number of neighbours. As we scaled measured crystals' cells, this put steps of up to 23 meV per atom in the energies of some with Pd. We didn't check this crystal or its elements' references for such a step. One could make its cell and energy wrong."], "structure": {"cell": {"a": 4.069}, "sites": [["Pd", "4a", 0, 0, 0], ["H", "4b", 0.5, 0.5, 0.5]], "relaxed_in": "r²SCAN+D4", "starting_structure": "a measured one from the Crystallography Open Database", "before_relaxation": {"space_group": "Fm-3m", "cell": {"a": 4.085}, "sites": [["Pd", "4a", 0, 0, 0], ["H", "4b", 0.5, 0.5, 0.5]]}}, "values": {"volume_Å3_per_atom": 8.42, "density_g_per_cm3": 10.59, "formation_energy_eV_per_atom": -0.142, "band_gap_eV": 0.0, "magnetic_order": "none"}, "measured": ["Measured at an unlisted temperature: a = 4.085 Å (Schirber and Morosin, Physical Review B 12, 117, 1975; COD 1539199). The relaxed volume is 1.2% smaller."], "notes_on_the_results": {"notes": ["Relaxed PdH: space group Fm-3m, 2 atoms in the primitive cell, 8.42 Å³ per atom, 10.59 g/cm³", "Neighbours: Pd has 6 H at 2.03 Å and 12 Pd at 2.88 Å [PdH₆ octahedron]. H has 6 Pd at 2.03 Å.", "Formation energy: −0.142 eV per atom, from fcc Pd (space group Fm-3m, ferromagnetic in r²SCAN+D4, unlike the real metal; the moments lower it by about 10 meV per atom) and H₂ molecules.", "Magnetism: no moments. No lower state came from starting with parallel spins. The first, coarse run had moments, which died in the relaxation.", "Band gap (r²SCAN+D4): none, so it is a metal. The density of states at the Fermi level, averaged over about 0.1 eV, is 0.22 per eV per atom."]}, "run_times": {"this_calculation": ["r²SCAN+D4 single point, 4 runs (2 atoms): from 3 s (15×15×15 k-mesh, spin-polarised, light settings) to 7 s (8×8×8 k-mesh, spin-polarised) on 4 vCPUs, summing to 16 s.", "r²SCAN+D4 relaxation, 3 runs (2 atoms, 5 steps): from 5 s (17×17×17 k-mesh, spin-polarised) to 5 s (23×23×23 k-mesh) on 4 vCPUs (AMD EPYC), summing to 15 s.", "r²SCAN+D4 single point with band energies (2 atoms, 14×14×14 k-mesh, bands at 376 k-points): 9 s on 4 vCPUs (Intel Xeon).", "Together these used 2.7 vCPU-minutes."]}}